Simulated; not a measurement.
{"formula": "SbSeI", "space_group": "Pnma", "property": "Bader charges", "method": {"name": "r²SCAN+rVV10, with Bader's analysis of the density", "program": "our DFT code", "known_error": "In our tests on over 100 crystals, our DFT code's and VASP's mean charges of an element differed by 0.01 e in the median, and by about 0.3 e at most, in perchlorates, where our DFT code's match a calculation with all the electrons."}, "notes": ["A Bader charge is not an oxidation state: in a salt it's usually smaller, and in an alloy it also counts how the atoms share the space.", "Our own script averages the atoms' charges, and gives any maximum of the density on a bond between two like atoms of a non-metal or metalloid to those atoms.", "The values leave out spin–orbit coupling.", "The remaining notes are on the crystal's structure and ground state.", "The gap in r²SCAN+rVV10 is typically 20 to 30% too narrow, by our tests.", "With spin–orbit coupling a gap in r²SCAN+rVV10 is usually too narrow, so it needn't be nearer the real one than the gap without."], "structure": {"cell": {"a": 8.833, "b": 4.14, "c": 10.506}, "sites": [["Sb", "4c", 0.1151, 0.25, 0.1293], ["Se", "4c", 0.3355, 0.25, 0.4539], ["I", "4c", 0.0158, 0.25, 0.6744]], "relaxed_in": "r²SCAN+rVV10", "starting_structure": "a measured one from the Crystallography Open Database"}, "values": {"mean_charges_e": {"Sb": 1.02, "Se": -0.6, "I": -0.42}, "mean_basin_volumes_Å3": {"Sb": 24.4, "Se": 29.5, "I": 42.2}}, "ground_state": {"method": "r²SCAN+rVV10", "program": "our DFT code", "energy_above_hull_meV_per_atom": 0, "magnetic_order": "none"}, "run_times": {"this_property": ["Our DFT code, r²SCAN+rVV10 single point with Bader charges (12 atoms, 108 k-points): 34 s on 4 vCPUs (AMD EPYC)."]}}